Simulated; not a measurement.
{"formula": "NiPt", "space_group": "P1", "property": "electric field gradients and quadrupole couplings", "method": {"name": "r²SCAN", "program": "our DFT code", "known_error": "These runs use our DFT code's usual PAW data, as the ground state did."}, "notes": ["The gradients are for atoms at rest. Vzz is the tensor's principal value of largest size. A coupling is the size of eQVzz/h, for the isotope's tabulated quadrupole moment Q (Stone, IAEA, INDC(NDS)-0833, 2021). A site's number counts its element's sites in the structure's order.", "Spin–orbit coupling is left out, which can move the gradients at and beside Pt. In our tests it moved some heavy elements' by next to nothing, and Bi's in Bi₂Se₃ by over half.", "The gradients are those of the magnetic state, whose order, uneven filling of the orbitals or slight distortion can give a site a gradient or an asymmetry that the structure's symmetry forbids. Where it makes a site's atoms differ, the largest is given. An NQR line leaves out the hyperfine field of that order, which would split it.", "The remaining notes are on the crystal's structure and ground state.", "r²SCAN can give a metal moments that are too large, or that the real one lacks, and can choose the wrong order."], "caution": "Some of these results are doubtful; see the notes after them.", "values": {"sites": {"Ni1": {"Vzz_1e21_V_per_m2": 2.6, "asymmetry": 0.5, "isotope": "61Ni", "quadrupole_coupling_size_MHz": 10.2, "highest_NQR_line_MHz": 5.29}, "Ni2": {"Vzz_1e21_V_per_m2": -1.56, "asymmetry": 0.53, "isotope": "61Ni", "quadrupole_coupling_size_MHz": 6.11, "highest_NQR_line_MHz": 3.2}, "Ni3": {"Vzz_1e21_V_per_m2": 1.36, "asymmetry": 1.0, "isotope": "61Ni", "quadrupole_coupling_size_MHz": 5.34, "highest_NQR_line_MHz": 3.08}, "Ni4": {"Vzz_1e21_V_per_m2": 1.93, "asymmetry": 0.27, "isotope": "61Ni", "quadrupole_coupling_size_MHz": 7.55, "highest_NQR_line_MHz": 3.82}, "Ni5": {"Vzz_1e21_V_per_m2": 2.26, "asymmetry": 0.72, "isotope": "61Ni", "quadrupole_coupling_size_MHz": 8.84, "highest_NQR_line_MHz": 4.79}, "Ni6": {"Vzz_1e21_V_per_m2": -1.46, "asymmetry": 0.77, "isotope": "61Ni", "quadrupole_coupling_size_MHz": 5.7, "highest_NQR_line_MHz": 3.12}, "Pt1": {"Vzz_1e21_V_per_m2": 5.93, "asymmetry": 0.47, "Vzz_axis": "at 42° to its shortest bond (to Ni)"}, "Pt2": {"Vzz_1e21_V_per_m2": 2.95, "asymmetry": 0.27, "Vzz_axis": "towards a neighbouring Ni"}, "Pt3": {"Vzz_1e21_V_per_m2": 4.68, "asymmetry": 0.46, "Vzz_axis": "at 34° to its shortest bond (to Ni)"}, "Pt4": {"Vzz_1e21_V_per_m2": -5.34, "asymmetry": 0.69, "Vzz_axis": "at 23° to its shortest bond (to Ni)"}, "Pt5": {"Vzz_1e21_V_per_m2": -3.2, "asymmetry": 0.56, "Vzz_axis": "at 43° to its shortest bond (to Ni)"}, "Pt6": {"Vzz_1e21_V_per_m2": 3.44, "asymmetry": 0.88, "Vzz_axis": "at 39° to its shortest bond (to Ni)"}}}, "structure": {"cell": {"a": 4.612, "b": 5.961, "c": 6.472, "alpha": 111.17, "beta": 90.3, "gamma": 104.93}, "sites": [["Ni", "1a", 0, 0, 0], ["Ni", "1a", 0.0738, 0.7521, 0.581], ["Ni", "1a", 0.158, 0.5134, 0.1659], ["Ni", "1a", 0.321, 1.0031, 0.324], ["Ni", "1a", 0.4014, 0.7596, 0.9226], ["Ni", "1a", 0.5635, 0.2488, 0.0812], ["Pt", "1a", 0.2383, 0.2481, 0.7607], ["Pt", "1a", 0.4787, 0.5015, 0.4901], ["Pt", "1a", 0.6511, 0.9969, 0.6774], ["Pt", "1a", 0.742, 0.7582, 0.2444], ["Pt", "1a", 0.8336, 0.5117, 0.8364], ["Pt", "1a", 0.899, 0.2532, 0.3952]], "relaxed_in": "r²SCAN", "starting_structure": "a calculated one from the Alexandria database"}, "ground_state": {"method": "r²SCAN", "program": "our DFT code", "energy_above_hull_meV_per_atom": 54, "magnetic_order": "ferromagnetic"}, "notes_on_the_results": {"notes": ["At Pt2, a coarser mesh of k-points changes the gradient by 5%.", "By Löwdin's projections in our DFT code, Pt1's d orbitals hold 9.03 electrons, and dxy + dx²−y² − (dxz + dyz)/2 − dz² is −0.05, with z along the axis of Vzz; Pt3's d orbitals hold 9.01 electrons, and dxy + dx²−y² − (dxz + dyz)/2 − dz² is −0.07, with z along the axis of Vzz; Pt4's d orbitals hold 9.03 electrons, and dxy + dx²−y² − (dxz + dyz)/2 − dz² is +0.04, with z along the axis of Vzz. These counts move charge from anions to cations, so they compare only between sites with like neighbours, and to about 0.03 electron. A positive imbalance makes Vzz more positive, but uneven p orbitals, which aren't counted, often outweigh it.", "The gradient at Pt1, Pt2, Pt3, Pt4, Pt5 and Pt6 is what is left of large parts that cancel.", "The gradient at Ni1, Ni2, Ni3, Ni4, Ni5 and Ni6 is less sure than the known error says. In our repeats of gradients over 0.3 × 10²¹ V/m² that passed our other checks, our DFT code's and VASP's sizes differed by over a quarter at 17 of 48 sites of Ni, against 4% of the sites of most other elements.", "At Ni1, Ni2, Ni3, Ni4, Ni5 and Ni6, a coarser mesh of k-points may change the gradient by up to a quarter, or by 0.04 × 10²¹ V/m² where it is small.", "We haven't compared a gradient at Pt1, Pt2, Pt3, Pt4, Pt5 and Pt6 with measurement, so the known error doesn't cover it.", "Where the asymmetry is near 1, Vzz's sign and axis say little.", "The remaining notes are on the crystal's structure and ground state.", "The crystal lies 54 meV per atom above another structure of this formula, one from the Materials Project in space group P4/mmm."]}, "run_times": {"this_property": ["Our DFT code, r²SCAN single point with electric field gradients (12 atoms, 1,260 k-points, spin-polarised): 5.4 min on 16 vCPUs (Intel Xeon).", "Our DFT code, r²SCAN single point with electric field gradients on a coarser k-mesh as a check (12 atoms, 616 k-points, spin-polarised): 4.8 min on 16 vCPUs (Intel Xeon).", "Our DFT code, r²SCAN single point (12 atoms, 616 k-points, spin-polarised): 9.8 min on 16 vCPUs (AMD EPYC).", "Together these used 5.3 vCPU-hours."]}}